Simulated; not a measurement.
{"series": "The hops that limit the travel of guests between the sites in WC-type TaN", "what_changes": "the guest", "about": "These values are gathered from the members' own records, and the series may have further members that aren't given here. A pair of members is compared in the methods that have both. The methods disagree on it if two put it in opposite orders, each by more than any stated margin, and it's otherwise too close to tell if one is within that margin. Signs are counted likewise. A percentage is null where the mean size is within the margin. Agreement between methods doesn't show that they're right.", "quantities": [{"quantity": "the migration volume, in Å³", "methods_and_checks": ["Plane-wave PAW DFT, from supercells' stresses, with each method on its own lattice. This kind missed its check against measurements. The main methods missed five measured migration volumes, all small and four of them in metals, by 93% of their mean size on average, and one in its sign. PBEsol came within 15% on average of ten activation volumes of diffusion in Cu, Ag, Au and Al, but those are mostly the vacancy's formation. Five interstitials' anisotropies at rest in bcc metals came within 4% on average, though four were measured only as one range. No compound or saddle's anisotropy was checked. The k-mesh suits the barrier and the migration volume, in which its error mostly cancels, but is coarse for each state's own relaxation volume and dipole. "], "members": [{"member": "an interstitial B", "PBEsol": -2.5, "r²SCAN": -2.9, "RPBE": -3.0}, {"member": "an interstitial C", "PBEsol": -1.2, "r²SCAN": -1.1, "RPBE": -1.0}, {"member": "an interstitial H", "PBEsol": -0.4, "r²SCAN": -0.1, "RPBE": -0.2}, {"member": "an interstitial He", "PBEsol": -0.1, "r²SCAN": 0.2, "RPBE": 0.3}], "agreement": {"margin": 0.7, "all methods": {"on_each_member's_sign": {"agree": 2, "disagree": 0, "too_close_to_tell": 2}, "on_each_pair's_order": {"agree": 5, "disagree": 0, "too_close_to_tell": 1}}, "r²SCAN against PBEsol": {"on_each_member's_sign": {"agree": 2, "disagree": 0, "too_close_to_tell": 2}, "on_each_pair's_order": {"agree": 5, "disagree": 0, "too_close_to_tell": 1}, "mean_difference": 0.075, "mean_absolute_difference_as_percent_of_the_mean_size": 26.2, "mean_absolute_difference_in_changes_between_members_as_percent_of_their_mean_size": 28.7}, "RPBE against PBEsol": {"on_each_member's_sign": {"agree": 2, "disagree": 0, "too_close_to_tell": 2}, "on_each_pair's_order": {"agree": 5, "disagree": 0, "too_close_to_tell": 1}, "mean_difference": 0.075, "mean_absolute_difference_as_percent_of_the_mean_size": 31.0, "mean_absolute_difference_in_changes_between_members_as_percent_of_their_mean_size": 33.8}}}]}